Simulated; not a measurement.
{"formula": "Cs2Ga2Sb2O7", "space_group": "P-3m1", "property": "relaxed structure and formation energy", "method": {"name": "r²SCAN", "program": "dft", "known_error": "On oxides and halides in our tests, it missed measured formation enthalpies by 0.07 eV per atom and volumes by 1% on average. Its competing phases and elements may have used any of our builds. Put on one zero, their energies agreed within 0.13 meV per atom in nine of ten, but about one magnetic run in fifty ended in another state."}, "notes": ["A learned potential took the relaxation's first steps, and DFT finished it. No distortion of lower symmetry was looked for, except any that an order of spins or orbitals brings, so the crystal may be unstable against one.", "The values with spin–orbit coupling rest on a further run, with no atom moved. All the others leave it out.", "The hull is built from a list of measured and predicted phases of these elements, in the same method. Most of those were relaxed by a learned potential and then loosely by DFT, which in a few left the potential's cell as it was.", "A label such as O1 counts that element's sites, in the structure's order.", "The formation energy is relative to bcc Cs, α-Ga, rhombohedral Sb and O₂ molecules.", "Our list of phases has no other structure of this formula, so none was compared.", "The gap in r²SCAN is typically 20 to 30% too narrow, by our tests."], "structure": {"cell": {"a": 5.815, "c": 9.099}, "sites": [["Cs", "2d", "1/3", "2/3", 0.4043], ["Ga", "2c", 0, 0, 0.1958], ["Sb", "2d", "1/3", "2/3", 0.8468], ["O", "1a", 0, 0, 0], ["O", "6i", 0.1711, 0.8289, 0.7281]], "relaxed_in": "r²SCAN", "before_relaxation": {"source": "a calculated one, made by putting other elements into a structure from the Materials Project or the Crystallography Open Database and relaxing it with the learned potential PET-OMat", "space_group": "P-3m1", "cell": {"a": 5.888, "c": 9.343}, "sites": [["Cs", "2d", "1/3", "2/3", 0.4013], ["Ga", "2c", 0, 0, 0.1929], ["Sb", "2d", "1/3", "2/3", 0.8462], ["O", "1a", 0, 0, 0], ["O", "6i", 0.1705, 0.8295, 0.7295]]}}, "values": {"formation_energy_eV_per_atom": -1.846, "energy_above_hull_meV_per_atom": 0, "cohesive_energy_eV_per_atom": 4.31, "band_gap_eV": 3.93, "gap_is_direct": false, "least_direct_gap_eV": 3.97, "density_g_per_cm3": 4.74, "volume_Å3_per_atom": 20.49, "magnetic_order": "none", "formation_energy_with_spin_orbit_eV_per_atom": -1.842, "band_gap_with_spin_orbit_eV": 3.92, "least_direct_gap_with_spin_orbit_eV": 3.96, "dimensions_of_bonding": 3, "is_polar": false, "nearest_neighbours_Å": {"Ga–O": 1.78, "Sb–O": 1.96, "Cs–O": 3.15}, "neighbours": {"Cs": "9 O (6 at 3.15 and 3 at 3.37 Å)", "Ga": "4 O (1 at 1.78 and 3 at 1.86 Å) [GaO₄ tetrahedron]", "Sb": "3 O at 1.96 Å [SbO₃ trigonal pyramid]", "O1": "2 Ga at 1.78 Å (180° apart)", "O2": "1 Ga at 1.86 Å, 1 Sb at 1.96 Å (Ga–O–Sb 125°) and 3 Cs (2 at 3.15 and 1 at 3.37 Å)"}, "shortest_distances_of_other_pairs_Å": {"Ga–Sb": 3.38, "Ga–Ga": 3.56, "Cs–Cs": 3.78, "Cs–Ga": 3.86}, "lowest_mixture_of_other_formulas": [{"formula": "CsSbO2", "space_group": "C2/c", "share_of_atoms": 0.615, "formation_energy_eV_per_atom": -1.635, "structure_is_from": "the Materials Project"}, {"formula": "Ga2O3", "space_group": "C2/m", "share_of_atoms": 0.385, "formation_energy_eV_per_atom": -2.087, "structure_is_from": "the Materials Project"}], "energy_above_that_mixture_meV_per_atom": -38}, "notes_on_the_results": {"notes": ["Through its 4 O, Ga shares corners with 1 Ga (Ga–O–Ga 180°) and 3 Sb. Through its 3 O, Sb shares corners with 3 Ga. That count leaves out Cs.", "The relaxed crystal is itself among the listed phases, one from OQMD.", "No moments survive from a start with parallel spins.", "The band gap is indirect, from a point near k = (0.25, 0, 0.07) to K. The least direct gap lies at K. Here k is in the reciprocal axes of the conventional cell."]}, "run_times": {"relaxation_and_ground_state": ["r²SCAN single point, 3 runs (13 atoms): from 7 s (36 k-points) to 21 s (196 k-points) on 4 vCPUs (Intel Xeon), summing to 42 s.", "r²SCAN relaxation (13 atoms, 36 k-points, 5 steps): 16 s on 4 vCPUs (Intel Xeon).", "r²SCAN single point with band energies, 2 runs (13 atoms, 36 k-points): 10 s (bands at 17 k-points) and 31 s (bands at 48 k-points) on 4 vCPUs (Intel Xeon).", "r²SCAN+SOC single point with band energies (13 atoms, 36 k-points, bands at 10 k-points): 13 s on 16 vCPUs (Intel Xeon).", "Together these used 10 vCPU-minutes."]}}